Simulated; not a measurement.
{"formula": "MgScVO4", "space_group": "C2/m", "property": "effective masses", "method": {"name": "r²SCAN+U without spin–orbit coupling or phonons, as the bare bands' conductivity masses, averaged over each edge's carriers at 300 K", "program": "The DFT code and BoltzTraP2 26.3.1"}, "notes": ["A carrier's mass is the harmonic mean over directions.", "The distance to the next band is the least at one k-point, among the states within 0.1 eV of the edge.", "The moments are held in their order, which a real crystal may have lost at 300 K. Another order, even of nearly the same energy, can halve or double a heavy mass.", "Values are capped at 50 mₑ. A heavier mass is only rough, and the interpolation's noise can make it far too light.", "These masses can depend strongly on the U, and with the same U two codes differed by a quarter in one of our tests. Real carriers in such a crystal may hop as small polarons, which are left out.", "The remaining notes are on the crystal's structure and ground state.", "In our tests on oxides, the gap in r²SCAN with a U missed measured ones by 0.5 eV on average, and was about as often too wide as too narrow.", "r²SCAN+U can choose the wrong magnetic order, or give one to a crystal that really has none.", "With a U, an order of the d orbitals can distort a crystal far more than it really does."], "caution": "Some of these results are doubtful; see the notes after them.", "structure": {"cell": {"a": 10.541, "b": 5.994, "c": 6.14, "beta": 125.31}, "sites": [["Mg", "4i", 0.3772, 0, 0.6262], ["Sc", "2a", 0, 0, 0], ["Sc", "2c", 0, 0, 0.5], ["V", "4e", 0.25, 0.25, 0], ["O", "4i", 0.2448, 0, 0.2243], ["O", "4i", 0.2454, 0, 0.7703], ["O", "8j", 0.0131, 0.2353, 0.7622]], "relaxed_in": "r²SCAN+U (U = 1 eV on V)", "starting_structure": "a calculated one from the Alexandria database"}, "values": {"electron_mass_mₑ": 22, "electron_masses_by_direction_mₑ": {"along b": 14, "at 2° from c": 17, "at 2° from the normal to the bc plane": "over 50"}, "electron_density_of_states_mass_mₑ": 20, "effective_density_of_conduction_states_at_300_K_per_cm3": 2.2e+21, "distance_to_the_next_conduction_band_of_its_spin_eV": 0.0, "hole_mass_mₑ": 16, "hole_masses_by_direction_mₑ": {"along b": 7.8, "at 5° from c": 19, "at 5° from the normal to the bc plane": "over 50"}, "hole_density_of_states_mass_mₑ": 14, "effective_density_of_valence_states_at_300_K_per_cm3": 1.3e+21, "distance_to_the_next_valence_band_of_its_spin_eV": 0.0}, "ground_state": {"method": "r²SCAN+U", "program": "dft", "energy_above_hull_meV_per_atom": 34, "magnetic_order": "antiferromagnetic"}, "notes_on_the_results": {"notes": ["Electrons: 14.1 mₑ along b, 17.2 at 2° from c and 190 at 2° from the normal to the bc plane, with a harmonic mean of 22.4. Their density-of-states mass, with all bands and valleys, is 19.6 mₑ. At the edge's own wavevector, the next band of its spin lies 0.03 eV higher. Among the states within 0.1 eV of the edge, that vertical distance falls to zero.", "Holes: 7.82 mₑ along b, 19.3 at 5° from c and 80 at 5° from the normal to the bc plane, with a harmonic mean of 15.6. Their density-of-states mass, with all bands and valleys, is 14.2 mₑ. At the edge's own wavevector, the next band of its spin lies 0.13 eV lower. Among the states within 0.1 eV of the edge, that vertical distance falls to zero.", "The gap of these bands, 1.53 eV, is well under HSE06's, 3.05, but HSE06 can overstate the gaps of such compounds, so either may be the nearer.", "The magnetic cell is twice as large as the crystal's primitive cell. That folds the bands, so the next band can be the same one, brought from another wavevector.", "The remaining notes are on the crystal's structure and ground state.", "The crystal's structure is within 0.1 Å of space group Imma.", "The crystal's relaxation began in space group Imma with 14 atoms in the primitive cell, and didn't keep that symmetry."], "on_the_method": {"known_error": "We have no test on magnets or on bands as narrow as its electrons' and holes', whose masses depend strongly on the functional and the U, and whose real carriers often hop as small polarons."}}, "run_times": {"this_property": ["r²SCAN+U single point with band energies, 6 runs (28 atoms, 120 k-points, spin-polarised): from 19 s (bands at 1 k-point) to 93 s (bands at 320 k-points) on 16 vCPUs (AMD EPYC), summing to 5.6 min.", "BoltzTraP2, band interpolation and Boltzmann transport (28 atoms, 12 bands, 349 irreducible k-points): 9 s on 4 vCPUs (AMD EPYC).", "Together these used 90 vCPU-minutes."]}}